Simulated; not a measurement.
{"formula": "SmTaO4", "space_group": "C2/c", "property": "elastic stiffness", "method": {"name": "r²SCAN, from the stresses under strains of about 1% with the atoms relaxed, at 0 K", "program": "our DFT code", "known_error": "In our tests of r²SCAN on semiconductors and insulators without moments, the bulk modulus was typically 6% from the measured one (167 crystals), and the shear modulus 4%, mostly too high (57)."}, "notes": ["The constants are the independent ones, in Voigt's notation, with x along a and y in the plane of a and b.", "The first three moduli are a polycrystal's, as Hill's means of Reuss's and Voigt's bounds, and they give the sound speeds and the Debye temperature. The hydrostatic bulk modulus is a single crystal's, in the limit of zero pressure. The minimum conductivity is Cahill's estimate of what vibrations alone would carry in the same solid fully disordered, at high temperature, and isn't the crystal's.", "An elastically stable crystal can still have unstable vibrations.", "With 4f held in the core, any softening from those electrons' order or their response to a strain is left out. In our tests on 19 such crystals of trivalent lanthanides, eight of them elements, the bulk modulus was typically 4% from the measured one.", "The values leave out spin–orbit coupling.", "The remaining notes are on the crystal's structure and ground state.", "Sm is calculated as trivalent, with its 4f electrons held in the core, so their moment and levels are left out. Its PAW file is pslibrary's, regenerated with an added f projector that was set by agreement with VASP.", "Sm's empty 4f level may really lie below the conduction band, and narrow the gap.", "The gap in r²SCAN is usually too narrow, unless a real 4f level lies inside it.", "The ground state's values with spin–orbit coupling are our DFT code's without it, plus the changes that VASP finds in r²SCAN, since our DFT code can't add it with our PAW files that hold 4f electrons in the core."], "structure": {"cell": {"a": 7.098, "b": 11.162, "c": 5.106, "beta": 130.27}, "sites": [["Sm", "4e", 0, 0.1315, 0.25], ["Ta", "4e", 0, 0.6004, 0.25], ["O", "8f", 0.1527, 0.2924, 0.6601], ["O", "8f", 0.2384, 0.4685, 0.2042]], "relaxed_in": "r²SCAN", "starting_structure": "a calculated one from the Materials Project"}, "values": {"bulk_modulus_GPa": 157, "shear_modulus_GPa": 72.6, "young_modulus_GPa": 189, "poisson_ratio": 0.3, "elastically_stable": true, "elastic_constants_GPa": {"C11": 273, "C12": 77.5, "C13": 137, "C22": 229, "C23": 107, "C33": 291, "C44": 71.2, "C55": 82.1, "C66": 62.8, "C15": 19.7, "C25": -1.2, "C35": -23.1, "C46": -4.2}, "density_g_per_cm3": 8.51, "hydrostatic_bulk_modulus_GPa": 154, "bulk_modulus_bounds_GPa": [154, 160], "shear_modulus_bounds_GPa": [70.7, 74.6], "universal_anisotropy_index": 0.31, "bulk_over_shear_modulus": 2.16, "young_moduli_along_x_y_z_GPa": [193, 186, 187], "linear_compressibilities_along_x_y_z_per_TPa": [2.16, 3.02, 1.3], "longitudinal_sound_speed_km_per_s": 5.46, "transverse_sound_speed_km_per_s": 2.92, "mean_sound_speed_km_per_s": 3.26, "debye_temperature_K": 415, "minimum_lattice_thermal_conductivity_W_per_m_K": 1.1}, "measured": ["Measured: density 8.55 g/cm³ (X-ray diffraction)."], "ground_state": {"method": "r²SCAN", "program": "our DFT code", "energy_above_hull_meV_per_atom": 0, "magnetic_order_without_4f_moments": "none"}, "run_times": {"this_property": ["Our DFT code, r²SCAN relaxation in a fixed cell for the elastic constants, 9 runs (12 atoms, 128 k-points): from 7 s (2 steps) to 17 s (5 steps) on 16 vCPUs (AMD EPYC), summing to 1.9 min."]}}